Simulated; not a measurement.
{"formula": "CsZnAuS2", "space_group": "Cmme", "property": "band gap", "method": {"name": "HSE06, without phonons or spin–orbit coupling, but for the values that name the coupling", "program": "dft", "known_error": "In our tests on 150 semiconductors to which it gave 1 to 4 eV, HSE06 missed the measured gap by 0.3 eV on average, and was up to about 1 eV too narrow in ionic ones."}, "notes": ["The change that spin–orbit coupling makes to the gap is from HSE06 made self-consistent with it.", "In our tests on 16 gaps under 4 eV, HSE06 with the coupling was 0.2 eV narrower than measured on average, and it can be 1 eV narrower in an ionic crystal.", "Coordinates of k are in the reciprocal axes of the conventional cell."], "structure": {"cell": {"a": 6.083, "b": 13.273, "c": 6.344}, "sites": [["Cs", "4g", 0, 0.25, 0.2669], ["Zn", "4a", 0.25, 0, 0], ["Au", "4d", 0, 0, 0.5], ["S", "8m", 0, 0.0992, 0.8027]], "relaxed_in": "r²SCAN+rVV10", "starting_structure": "a calculated one, made by putting other elements into a structure from the Materials Project or the Crystallography Open Database and relaxing it with the learned potential PET-OMat"}, "values": {"band_gap_eV": 2.73, "gap_type": "indirect, but nearly direct", "valence_top_at": "Γ", "conduction_bottom_at": "zone-boundary point k = (0, 1, 0)", "least_direct_gap_eV": 2.75, "least_direct_gap_at": "zone-boundary point k = (0, 1, 0)", "band_gap_with_spin_orbit_eV": 2.51, "least_direct_gap_with_spin_orbit_eV": 2.52}, "ground_state": {"method": "r²SCAN+rVV10", "program": "dft", "energy_above_hull_meV_per_atom": 0, "band_gap_eV": 2.19, "band_gap_with_spin_orbit_eV": 1.96, "magnetic_order": "none"}, "run_times": {"this_property": ["HSE06 single point with band energies, 2 runs (10 atoms): 9 s (36 k-points, bands at 3 k-points) and 10 s (3×3×3 k-mesh, bands at 1 k-point) on 16 vCPUs (AMD EPYC).", "HSE06+SOC single point with band energies (10 atoms, 3×3×3 k-mesh, bands at 1 k-point): 2.3 min on 16 vCPUs (Intel Xeon).", "Together these used 41 vCPU-minutes."]}}